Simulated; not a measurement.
{"formula": "C8H4K2O4", "space_group": "P2_1/c", "property": "phonon spectrum", "method": {"name": "harmonic phonons by finite displacements in r²SCAN+rVV10", "program": "The DFT code for the forces and phonopy 4.13 for the interpolation, with our own scripts for the force constants and sums", "known_error": "In our tests of r²SCAN on insulators without moments, the highest optical frequency at Γ, without any longitudinal shift, was typically 1.3% from the measured one (91 crystals) and the entropy at 298 K 1.2% (62), with nine in ten within about 6 and 4%, but one soft polar mode was 30% too low."}, "notes": ["The force constants are from frozen waves at 8 distinct wavevectors, on a superlattice that is at least 7 Å across.", "The LO–TO splitting is from Born charges and ε∞ found by perturbation theory with r²SCAN.", "On a superlattice under 10 Å across the displacements may be off by 5% or more, since it has few of the long waves on which they rest.", "The sums over the modes are given whether or not the crystal survives to each temperature, and leave out anharmonicity and thermal expansion.", "An instability between the calculated wavevectors could be missed, as could a weak one to a uniform strain.", "The Debye temperature is that of a Debye spectrum with the same mean frequency, and can lie far from the usual one, which rests on the sound waves.", "The dispersion's lines are in the reciprocal axes of the conventional cell, and run from Γ up to the wave that doubles the primitive cell. A point with * is interpolated, which is least sure for the lowest branches, and can make a real mode imaginary. At ζ = 0 the longitudinal modes have their shift for that direction. On a superlattice under 10 Å across, a low mode with * can be off by half or more, as one was in our test of HfVGe. Only the lowest and the highest modes are listed, and … stands for the rest.", "Wavevectors q are in the reciprocal axes of the conventional cell.", "The remaining notes are on the crystal's structure and ground state.", "The gap in r²SCAN+rVV10 is typically 20 to 30% too narrow, by our tests."], "structure": {"cell": {"a": 10.574, "b": 3.841, "c": 11.412, "beta": 114.55}, "sites": [["K", "4e", 0.1095, 0.1858, 0.1617], ["H", "4e", 0.3525, 0.7774, 0.7928], ["H", "4e", 0.4063, 0.1031, 0.6627], ["C", "4e", 0.2173, 0.714, 0.9469], ["C", "4e", 0.3635, 0.5998, 0.9748], ["C", "4e", 0.4174, 0.6543, 0.8835], ["C", "4e", 0.4476, 0.0567, 0.5916], ["O", "4e", 0.1455, 0.6646, 0.3362], ["O", "4e", 0.1745, 0.6813, 0.0344]], "relaxed_in": "r²SCAN+rVV10", "starting_structure": "a measured one from the Crystallography Open Database"}, "values": {"has_imaginary_modes": false, "highest_frequency_cm-1": 3183, "optical_frequencies_at_gamma_cm-1": [52, 62, 62, 67, 72, 80, 81, 101, 108, 108, 125, 128, 129, 129, 134, 138, 143, 146, 153, 154, 172, 175, 180, 187, 188, 188, 189, 211, 214, 254, 254, 283, 285, 323, 324, 419, 427, 456, 463, 504, 506, 513, 515, 551, 552, 644, 649, 698, 700, 713, 715, 746, 754, 824, 826, 828, 829, 862, 865, 866, 880, 897, 904, 995, 1002, 1004, 1008, 1026, 1027, 1111, 1112, 1140, 1140, 1159, 1162, 1180, 1188, 1296, 1301, 1369, 1371, 1381, 1383, 1410, 1412, 1412, 1423, 1514, 1516, 1569, 1578, 1578, 1624, 1633, 1634, 1636, 1645, 3162, 3163, 3165, 3166, 3178, 3180, 3182, 3183], "frequencies_at_zone_boundary_cm-1": {"q = (1/2, 0, 0)": [30, 31, 32, 52, 52, 61, 66, 81, 93, 97, 100, 103, 114, 123, 125, 125, 131, 139, 142, 144, 147, 156, 170, 173, 174, 179, 180, 184, 186, 187, 201, 216, 253, 254, 283, 283, 325, 334, 419, 427, 456, 463, 506, 508, 512, 515, 551, 551, 644, 649, 698, 700, 712, 717, 746, 754, 827, 828, 828, 829, 862, 865, 868, 880, 897, 904, 995, 1002, 1004, 1008, 1027, 1027, 1111, 1112, 1140, 1141, 1159, 1162, 1180, 1188, 1296, 1301, 1370, 1370, 1381, 1410, 1412, 1412, 1423, 1424, 1514, 1516, 1558, 1582, 1596, 1618, 1624, 1633, 1634, 1656, 3162, 3163, 3165, 3166, 3178, 3180, 3182, 3183], "q = (0, 0, 1/2)": [32, 32, 42, 42, 59, 59, 68, 68, 86, 86, 98, 98, 110, 110, 125, 125, 138, 138, 143, 143, 151, 151, 169, 169, 178, 178, 182, 182, 191, 191, 222, 222, 254, 254, 284, 284, 323, 323, 423, 423, 460, 460, 505, 505, 515, 515, 551, 551, 647, 647, 699, 699, 714, 714, 751, 751, 825, 825, 829, 829, 866, 866, 870, 870, 902, 902, 997, 997, 1007, 1007, 1027, 1027, 1112, 1112, 1140, 1140, 1161, 1161, 1184, 1184, 1298, 1298, 1371, 1371, 1383, 1383, 1410, 1410, 1419, 1419, 1515, 1515, 1574, 1574, 1628, 1628, 1634, 1634, 1635, 1635, 3162, 3162, 3166, 3166, 3179, 3179, 3183, 3183], "q = (1/2, 0, 1/2)": [36, 36, 51, 51, 60, 60, 80, 80, 92, 92, 99, 99, 113, 113, 119, 119, 124, 124, 144, 144, 153, 153, 174, 174, 177, 177, 183, 183, 190, 190, 213, 213, 253, 253, 283, 283, 328, 328, 423, 423, 460, 460, 507, 507, 513, 513, 552, 552, 647, 647, 699, 699, 713, 713, 750, 750, 827, 827, 829, 829, 866, 866, 870, 870, 902, 902, 997, 997, 1007, 1007, 1027, 1027, 1112, 1112, 1140, 1140, 1161, 1161, 1182, 1182, 1298, 1298, 1370, 1370, 1397, 1397, 1410, 1410, 1416, 1416, 1515, 1515, 1578, 1578, 1612, 1612, 1633, 1633, 1640, 1640, 3162, 3162, 3166, 3166, 3179, 3179, 3183, 3183], "q = (0, 1/2, 0)": [47, 47, 62, 62, 85, 85, 98, 98, 104, 104, 113, 113, 122, 122, 125, 125, 140, 140, 158, 158, 166, 166, 177, 177, 180, 180, 186, 186, 189, 189, 216, 216, 265, 265, 285, 285, 323, 323, 427, 427, 464, 464, 506, 506, 513, 513, 551, 551, 646, 646, 701, 701, 711, 711, 760, 760, 823, 823, 834, 834, 862, 862, 876, 876, 903, 903, 999, 999, 1008, 1008, 1028, 1028, 1111, 1111, 1140, 1140, 1161, 1161, 1180, 1180, 1298, 1298, 1370, 1370, 1378, 1378, 1401, 1401, 1413, 1413, 1515, 1515, 1561, 1561, 1582, 1582, 1622, 1622, 1632, 1632, 3163, 3163, 3165, 3165, 3180, 3180, 3181, 3181], "q = (0, 1/2, 1/2)": [50, 50, 76, 76, 76, 76, 96, 96, 100, 100, 112, 112, 122, 122, 133, 133, 133, 133, 165, 165, 167, 167, 172, 172, 179, 179, 186, 186, 188, 188, 216, 216, 264, 264, 285, 285, 323, 323, 427, 427, 464, 464, 506, 506, 513, 513, 551, 551, 646, 646, 701, 701, 711, 711, 760, 760, 823, 823, 834, 834, 862, 862, 876, 876, 903, 903, 1002, 1002, 1005, 1005, 1029, 1029, 1111, 1111, 1140, 1140, 1161, 1161, 1180, 1180, 1298, 1298, 1370, 1370, 1378, 1378, 1402, 1402, 1412, 1412, 1515, 1515, 1562, 1562, 1582, 1582, 1621, 1621, 1633, 1633, 3163, 3163, 3165, 3165, 3180, 3180, 3182, 3182], "q = (1/2, 1/2, 0)": [50, 50, 65, 65, 87, 87, 93, 93, 99, 99, 113, 113, 118, 118, 127, 127, 132, 132, 160, 160, 174, 174, 178, 178, 181, 181, 186, 186, 196, 196, 209, 209, 262, 262, 285, 285, 323, 323, 427, 427, 464, 464, 506, 506, 513, 513, 551, 551, 646, 646, 701, 701, 711, 711, 760, 760, 822, 822, 834, 834, 862, 862, 876, 876, 903, 903, 1000, 1000, 1008, 1008, 1028, 1028, 1111, 1111, 1140, 1140, 1161, 1161, 1180, 1180, 1298, 1298, 1370, 1370, 1379, 1379, 1401, 1401, 1413, 1413, 1515, 1515, 1558, 1558, 1587, 1587, 1620, 1620, 1632, 1632, 3163, 3163, 3165, 3165, 3180, 3180, 3181, 3181], "q = (1/2, 1/2, 1/2)": [51, 51, 75, 75, 85, 85, 89, 89, 92, 92, 116, 116, 120, 120, 129, 129, 133, 133, 163, 163, 164, 164, 180, 180, 185, 185, 187, 187, 193, 193, 208, 208, 262, 262, 286, 286, 323, 323, 427, 427, 464, 464, 506, 506, 513, 513, 550, 550, 646, 646, 701, 701, 712, 712, 760, 760, 822, 822, 834, 834, 862, 862, 876, 876, 903, 903, 1002, 1002, 1005, 1005, 1029, 1029, 1111, 1111, 1140, 1140, 1161, 1161, 1180, 1180, 1298, 1298, 1370, 1370, 1379, 1379, 1401, 1401, 1412, 1412, 1515, 1515, 1558, 1558, 1587, 1587, 1619, 1619, 1632, 1632, 3163, 3163, 3165, 3165, 3180, 3180, 3182, 3182]}, "dispersion_cm-1": {"(ζ, 0, 0)": {"ζ = 0": [0, 0, 0, 52, 61, 62, 68, 72, 80, 81, 101, 108, 108, 125, 128, 129, 129, "…", 3167, 3178, 3180, 3182, 3183], "ζ = 1/4*": [15, 17, 45, 52, 60, 63, 64, 68, 83, 87, 99, 102, 116, 125, 126, "…", 3167, 3178, 3180, 3182, 3183], "ζ = 1/2": [30, 31, 32, 52, 52, 61, 66, 81, 93, 97, 100, 103, 114, 123, 125, 125, "…", 3167, 3178, 3180, 3182, 3183]}, "(0, ζ, 0)": {"ζ = 0": [0, 0, 0, 52, 61, 62, 67, 72, 80, 81, 101, 108, 108, 125, 128, 129, 129, "…", 3167, 3178, 3180, 3182, 3183], "ζ = 1/4*": [25, 51, 58, 69, 76, 77, 87, 90, 91, 98, 106, 113, 117, 120, 126, "…", 3166, 3178, 3180, 3181, 3183], "ζ = 1/2": [47, 47, 62, 62, 85, 85, 98, 98, 104, 104, 113, 113, 122, 122, 125, 125, 140, 140, 158, 158, 166, 166, 177, 177, 180, 180, 186, 186, 189, 189, "…", 1632, 1632, 3163, 3163, 3165, 3165, 3180, 3180, 3181, 3181]}, "(0, 0, ζ)": {"ζ = 0": [0, 0, 0, 52, 61, 62, 67, 72, 80, 81, 101, 108, 108, 125, 128, 129, 129, "…", 3167, 3178, 3180, 3182, 3183], "ζ = 1/4*": [18, 21, 33, 51, 55, 59, 64, 79, 80, 86, 100, 104, 106, 115, 126, "…", 3166, 3178, 3179, 3182, 3183], "ζ = 1/2": [32, 32, 42, 42, 59, 59, 68, 68, 86, 86, 98, 98, 110, 110, 125, 125, 138, 138, 143, 143, 151, 151, 169, 169, 178, 178, 182, 182, 191, 191, "…", 1635, 1635, 3162, 3162, 3166, 3166, 3179, 3179, 3183, 3183]}}, "density_of_states": {"bin_width_cm-1": 200, "percent_of_modes": [28, 7, 9, 7, 10, 12, 6, 9, 4, 0, 0, 0, 0, 0, 0, 7]}, "mean_frequency_cm-1": 883, "mean_frequency_by_element_cm-1": {"K": 136, "H": 1652, "C": 887, "O": 477}, "debye_temperature_of_the_mean_frequency_K": 1693, "widest_gap_cm-1": 1506, "branch_groups": [{"branches": 32, "range_cm-1": [0, 235], "kinetic_energy_percent": {"K": 37, "O": 35, "C": 26}}, {"branches": 2, "range_cm-1": [253, 265], "kinetic_energy_percent": {"C": 66, "O": 28}}, {"branches": 2, "range_cm-1": [283, 286], "kinetic_energy_percent": {"O": 49, "C": 43}}, {"branches": 2, "range_cm-1": [322, 334], "kinetic_energy_percent": {"O": 70, "C": 27}}, {"branches": 2, "range_cm-1": [419, 428], "kinetic_energy_percent": {"C": 72, "H": 27}}, {"branches": 2, "range_cm-1": [456, 465], "kinetic_energy_percent": {"C": 73, "H": 18}}, {"branches": 4, "range_cm-1": [504, 517], "kinetic_energy_percent": {"O": 54, "C": 42}}, {"branches": 2, "range_cm-1": [550, 552], "kinetic_energy_percent": {"O": 48, "C": 42}}, {"branches": 2, "range_cm-1": [644, 649], "kinetic_energy_percent": {"C": 93}}, {"branches": 2, "range_cm-1": [698, 701], "kinetic_energy_percent": {"C": 84, "H": 11}}, {"branches": 2, "range_cm-1": [711, 717], "kinetic_energy_percent": {"C": 63, "O": 33}}, {"branches": 2, "range_cm-1": [746, 760], "kinetic_energy_percent": {"C": 55, "H": 35}}, {"branches": 4, "range_cm-1": [822, 834], "kinetic_energy_percent": {"C": 60, "O": 35}}, {"branches": 4, "range_cm-1": [862, 880], "kinetic_energy_percent": {"H": 41, "C": 38, "O": 21}}, {"branches": 2, "range_cm-1": [897, 905], "kinetic_energy_percent": {"C": 56, "H": 41}}, {"branches": 4, "range_cm-1": [995, 1009], "kinetic_energy_percent": {"H": 72, "C": 27}}, {"branches": 2, "range_cm-1": [1026, 1029], "kinetic_energy_percent": {"C": 62, "H": 38}}, {"branches": 2, "range_cm-1": [1111, 1114], "kinetic_energy_percent": {"H": 77, "C": 22}}, {"branches": 2, "range_cm-1": [1139, 1141], "kinetic_energy_percent": {"C": 61, "H": 27, "O": 12}}, {"branches": 2, "range_cm-1": [1159, 1162], "kinetic_energy_percent": {"C": 56, "H": 29, "O": 15}}, {"branches": 2, "range_cm-1": [1179, 1188], "kinetic_energy_percent": {"H": 65, "C": 31}}, {"branches": 2, "range_cm-1": [1296, 1301], "kinetic_energy_percent": {"H": 76, "C": 24}}, {"branches": 2, "range_cm-1": [1369, 1371], "kinetic_energy_percent": {"C": 96}}, {"branches": 6, "range_cm-1": [1377, 1426], "kinetic_energy_percent": {"C": 68, "O": 24}}, {"branches": 2, "range_cm-1": [1514, 1517], "kinetic_energy_percent": {"C": 66, "H": 34}}, {"branches": 8, "range_cm-1": [1557, 1656], "kinetic_energy_percent": {"C": 82, "O": 14}}, {"branches": 4, "range_cm-1": [3162, 3167], "kinetic_energy_percent": {"H": 92}}, {"branches": 4, "range_cm-1": [3178, 3183], "kinetic_energy_percent": {"H": 92}}], "zero_point_energy_meV_per_atom": 164.1, "vibrational_free_energy_meV_per_atom": {"50 K": 164, "100 K": 162, "200 K": 155, "298 K": 142, "600 K": 81, "1000 K": -41}, "vibrational_entropy_J_per_K_mol_atoms": {"50 K": 1.6, "100 K": 4.6, "200 K": 9.9, "298 K": 14.1, "600 K": 24.4, "1000 K": 34.2}, "isochoric_heat_capacity_J_per_K_mol_atoms": {"50 K": 2.9, "100 K": 6.0, "200 K": 9.3, "298 K": 11.9, "600 K": 17.5, "1000 K": 20.9}, "isochoric_specific_heat_at_298_K_J_per_g_K": 0.882, "mean_on_site_force_constant_N_per_m": {"K": 50, "H": 227, "C": 797, "O": 400}, "rms_displacement_along_one_axis_at_298_K_Å": {"K": 0.152, "H": 0.209, "C": 0.141, "O": 0.161}, "rms_displacement_along_one_axis_at_0_K_Å": {"K": 0.063, "H": 0.137, "C": 0.064, "O": 0.073}, "rms_displacement_by_axis_at_298_K_Å": {"K": {"a": 0.15, "b": 0.152, "c": 0.141}, "H": {"a": 0.174, "b": 0.261, "c": 0.165}, "C": {"a": 0.127, "b": 0.16, "c": 0.125}, "O": {"a": 0.14, "b": 0.185, "c": 0.141}}}, "ground_state": {"method": "r²SCAN+rVV10", "program": "dft", "energy_above_hull_meV_per_atom": 122, "magnetic_order": "none"}, "notes_on_the_results": {"notes": ["The optical frequencies at Γ are without the shift of the longitudinal modes, which takes none above the highest.", "The zone's boundary is listed only where a wave doubles the cell. The softest mode there has 47% of its kinetic energy on K, 38% on O and 15% on C, and moves the atoms mostly along b."]}, "run_times": {"this_property": ["r²SCAN+rVV10 single point, 247 runs: from 6 s (36 atoms, 32 k-points) to 24 s (72 atoms, 16 k-points) on 16 vCPUs (AMD EPYC), summing to 60 min.", "r²SCAN DFPT permittivity and Born charges with their ground state (36 atoms, 24 k-points, further k-points of its own for the field's response): 22 s on 16 vCPUs (AMD EPYC).", "phonopy, phonon spectrum and thermal properties from given force constants (36 atoms): 30 s on 4 vCPUs (Intel Xeon).", "phonopy, phonon density of states from given force constants (36 atoms): 8 s on 4 vCPUs (Intel Xeon).", "phonopy, phonon dispersion from given force constants (36 atoms): 2 s on 4 vCPUs (Intel Xeon).", "Together these used 16 vCPU-hours."]}}